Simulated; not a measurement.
{"formula": "Mn2TiSe6", "space_group": "C2/m", "property": "electric field gradients and quadrupole couplings", "method": {"name": "r²SCAN+rVV10", "program": "dft", "known_error": "In our tests on 74 crystals, none a known magnet or with a U, 83 quadrupole couplings lay typically 10% from the measured ones, but small ones can be far off, and in four salts with nearly degenerate d orbitals Fe's Mössbauer splittings were mostly 1.6 to 3 times too large."}, "notes": ["The gradients are for atoms at rest. Vzz is the tensor's principal value of largest size. A coupling is the size of eQVzz/h, for the isotope's tabulated quadrupole moment Q (Stone, IAEA, INDC(NDS)-0833, 2021). A site's number counts its element's sites in the structure's order.", "The gradients are those of the magnetic state, whose order, uneven filling of the orbitals or slight distortion can give a site a gradient or an asymmetry that the structure's symmetry forbids. Where it makes a site's atoms differ, the largest is given. An NQR line leaves out the hyperfine field of that order, which would split it.", "The remaining notes are on the crystal's structure and ground state.", "r²SCAN+rVV10 can give a metal moments that are too large, or that the real one lacks, and can choose the wrong order."], "caution": "Some of these results are doubtful; see the notes after them.", "structure": {"cell": {"a": 15.709, "b": 3.538, "c": 7.42, "beta": 107.02}, "sites": [["Mn", "4i", 0.3351, 0, 0.6704], ["Ti", "2a", 0, 0, 0], ["Se", "4i", 0.1697, 0, 0.0986], ["Se", "4i", 0.1705, 0, 0.5658], ["Se", "4i", 0.5001, 0, 0.7528]], "relaxed_in": "r²SCAN+rVV10", "starting_structure": "a calculated one from the Alexandria database"}, "values": {"sites": {"Mn": {"Vzz_1e21_V_per_m2": -0.96, "asymmetry": 0.88, "Vzz_axis": "at 43° to its shortest bond (to Se)", "isotope": "55Mn", "quadrupole_coupling_size_MHz": 7.62, "highest_NQR_line_MHz": 2.06}, "Ti": {"Vzz_1e21_V_per_m2": -1.85, "asymmetry": 0.02, "isotope": "49Ti", "quadrupole_coupling_size_MHz": 11.0, "highest_NQR_line_MHz": 2.36}, "Se1": {"Vzz_1e21_V_per_m2": -13.3, "asymmetry": 0.17}, "Se2": {"Vzz_1e21_V_per_m2": -5.15, "asymmetry": 0.52}, "Se3": {"Vzz_1e21_V_per_m2": 12.4, "asymmetry": 0.3}}}, "ground_state": {"method": "r²SCAN+rVV10", "program": "dft", "energy_above_hull_meV_per_atom": 17, "magnetic_order": "antiferromagnetic"}, "notes_on_the_results": {"notes": ["By Löwdin's projections, Mn's d orbitals hold 5.46 electrons, and dxy + dx²−y² − (dxz + dyz)/2 − dz² is −0.01, with z along the axis of Vzz. These counts move charge from anions to cations, so they compare only between sites with like neighbours, and to about 0.03 electron. A positive imbalance makes Vzz more positive, but uneven p orbitals, which aren't counted, often outweigh it.", "At Ti, Se1, Se2 and Se3, a coarser mesh of k-points may change the gradient by up to a quarter, or by 0.04 × 10²¹ V/m² where it is small.", "Where the asymmetry is near 1, Vzz's sign and axis say little.", "The remaining notes are on the crystal's structure and ground state.", "The ground state's bands, in r²SCAN+rVV10, touch or overlap only slightly, and that functional can close a real gap."]}, "run_times": {"this_property": ["r²SCAN+rVV10 single point with electric field gradients, 2 runs (18 atoms, spin-polarised): 2.0 min (252 k-points) and 3.5 min (486 k-points) on 16 vCPUs (AMD EPYC).", "r²SCAN+rVV10 single point (18 atoms, 270 k-points, spin-polarised): 2.7 min on 16 vCPUs (AMD EPYC).", "Together these used 2.2 vCPU-hours."]}}